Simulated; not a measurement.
{"formula": "MgCrV(PO4)2F2", "space_group": "P-1", "property": "a calculation that gave no result", "of": {"calculation": "a core-hole calculation", "settings": {"element": "Mg"}}, "method": {"name": "a core-hole calculation in r²SCAN, for the crystal as relaxed in r²SCAN+U (U = 1 eV on Cr and 1 eV on V)", "program": "VASP 6.6.1"}, "notes": ["The remaining notes are on the crystal's structure and ground state.", "In our tests on oxides, the gap in r²SCAN with a U missed measured ones by 0.5 eV on average, and was about as often too wide as too narrow.", "r²SCAN+U can choose the wrong magnetic order, or give one to a crystal that really has none."], "structure": {"cell": {"a": 5.087, "b": 5.384, "c": 7.277, "alpha": 110.87, "beta": 108.65, "gamma": 91.8}, "sites": [["Mg", "1a", 0, 0, 0], ["Cr", "1c", 0, 0.5, 0], ["V", "1f", 0.5, 0, 0.5], ["P", "2i", 0.3834, 0.6038, 0.7453], ["O", "2i", 0.1791, 0.6812, 0.8688], ["O", "2i", 0.3095, 0.3103, 0.0897], ["O", "2i", 0.3231, 0.3014, 0.6261], ["O", "2i", 0.3466, 0.769, 0.6112], ["F", "2i", 0.1443, 0.8538, 0.2311]], "relaxed_in": "r²SCAN+U (U = 1 eV on Cr and 1 eV on V)", "starting_structure": "a calculated one from the Materials Project"}, "ground_state": {"method": "r²SCAN+U", "program": "our DFT code", "energy_above_hull_meV_per_atom": 39, "magnetic_order": "antiferromagnetic"}, "notes_on_the_results": {"notes": ["The electrons did not reach self-consistency."]}, "run_times": {"this_calculation": ["VASP, r²SCAN ground state with its core levels (30 atoms, 120 k-points, spin-polarised): 25 min on 16 vCPUs (AMD EPYC).", "VASP, r²SCAN ΔSCF core-level binding energy from a ground state and a core-hole run, with its SCF unconverged (120 atoms, 8 k-points, spin-polarised): 7.2 h on 16 vCPUs (AMD EPYC).", "Together these used 121 vCPU-hours."]}}